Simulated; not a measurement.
{"formula": "Ba3Nb2O2(PO4)4", "space_group": "P-1", "property": "point defect", "of": {"defect": "V on Nb's site"}, "method": {"name": "r²SCAN supercell at one k-point, searched from several starting structures in PBEsol, corrected for its size, and set against HSE06's band edges", "program": "VASP 6.6.1, with our DFT code for the band edges and the permittivity, and pydefect 0.10.1 for the correction", "known_error": "Twenty-nine levels of Ti to Cu, nearly all in tetrahedral semiconductors, were 0.2 eV from measured ones on average, but both in gaps of over 3.5 eV were 0.8 too high; formation energies were 0.5 eV off for Schottky and Frenkel pairs, nearly all in halides, and a like calculation of neutral oxygen vacancies was 0.8 eV off."}, "notes": ["Charges from +2 to −2 were calculated, in a supercell of 81 atoms whose images lie 11.1 Å apart. There, at one mean-value k-point, away from Γ, VASP relaxed 24 defect structures with PBEsol, and then, with r²SCAN, the best at each charge that the defect held. A relaxation stops, often at its first step in the second functional, once it is predicted to gain under 4 meV more in the first or 8 meV in the second, and that gain is counted. One that runs out of steps may have up to 50 meV left. The size correction (after Kumagai and Oba) uses a static permittivity of 8.2 to 12.4 by axis.", "An electron that might trap itself beside it wasn't sought. Only the nearest neighbours are listed, so longer bonds may be left out.", "The remaining notes are on the crystal's structure and ground state.", "In a wide-gap oxide of Ti, V, Nb, Ta, Mo or W, the gap in r²SCAN is typically 0 to 15% below the measured edge of absorption, by our tests."], "caution": "Some of these results are doubtful; see the notes after them.", "values": {"stable_charges": null, "transition_levels": null}, "structure": {"cell": {"a": 4.943, "b": 8.986, "c": 9.564, "alpha": 87.42, "beta": 79.97, "gamma": 78.92}, "sites": [["Ba", "1a", 0, 0, 0], ["Ba", "2i", 0.5056, 0.7706, 0.4067], ["Nb", "2i", 0.2339, 0.6162, 0.7714], ["P", "2i", 0.2034, 0.6306, 0.1396], ["P", "2i", 0.3188, 0.1232, 0.2793], ["O", "2i", 0.034, 0.7525, 0.2406], ["O", "2i", 0.0462, 0.1871, 0.2169], ["O", "2i", 0.0652, 0.4902, 0.1396], ["O", "2i", 0.249, 0.0676, 0.4304], ["O", "2i", 0.232, 0.5691, 0.5956], ["O", "2i", 0.2558, 0.6919, 0.9878], ["O", "2i", 0.4677, 0.2608, 0.2865], ["O", "2i", 0.4881, 0.5718, 0.1913], ["O", "2i", 0.4935, 0.0011, 0.1797]], "relaxed_in": "r²SCAN", "starting_structure": "a measured one from the Crystallography Open Database"}, "ground_state": {"method": "r²SCAN", "program": "our DFT code", "energy_above_hull_meV_per_atom": 0, "magnetic_order": "none"}, "notes_on_the_results": {"notes": ["The band edges are HSE06's, by our DFT code, 4.9 eV apart. Aligned by the mean electrostatic potential, HSE06's valence-band top lies 0.80 eV below r²SCAN's, and its conduction-band bottom 0.44 eV above r²SCAN's, whose gap is 3.66 eV with the supercell's settings. Unless it is said below, a deep level stays put while those edges move, so its depth changes by that edge's shift.", "The defect's levels aren't settled, since at a charge of 0 a run didn't finish or didn't settle.", "The study goes on without counting those runs of the defect, so none of the numbers below is settled. As the Fermi level rises through the gap, the defect's charge goes from +1 to 0, then −1. (+1/0) lies 1.00 eV above the valence-band top and 3.89 eV below the conduction-band bottom: its hole traps itself on a pair of O that were 2.51 Å apart. That comes from the closed shell's own orbital, counted from the band edge, which avoids the self-interaction that spreads such a carrier. This level moves with that edge, so HSE06's shift is no part of its depth. This study doesn't try the perfect crystal, which may trap a hole as deeply by itself. (0/−1) lies 2.81 eV above the valence-band top and 2.08 eV below the conduction-band bottom.", "At a charge of 0, it has 5 O at 1.63 to 1.94 Å, where Nb had 5 O at 1.75 to 2.02 Å. At a charge of −1, with one unpaired electron and 86% of the atoms' spin on one V, it has 5 O at 1.65 to 2.00 Å, where Nb had 5 O at 1.75 to 2.02 Å. At a charge of +1 the defect has the trapped hole. It is shared by two O, which close from 2.51 to 2.33 Å and hold 47% and 43% of its orbital.", "Formation energy, not settled: −0.16 eV with the Fermi level in mid-gap (−1.16 eV at the valence-band top and −2.24 eV at the conduction-band bottom), under the conditions of growth that favour the defect most, with chemical potentials, counted from the elements at 0 K, of −5.11 eV for V and −6.55 eV for Nb, in equilibrium with solid Ba₂P₂O₇ from the Materials Project, solid NbO(PO₄) from the Materials Project and solid BaVO₂(PO₄) from the Materials Project. Where the energy is below zero, the defect would form until it had moved the Fermi level.", "At a charge of −1 the defect can capture a hole from the valence-band top, which frees 2.81 eV. Its luminescence isn't settled, since its levels aren't, so these numbers are only for information. The atoms then move, by 2.3 amu^½ Å in mass-weighted distance, and give 0.99 eV to phonons, so the emission peaks at 1.82 eV. Of that relaxation, 0.42 eV is the correction for the cell's size, mostly for the ions' polarisation beyond it. The motion and its forces are only those within the cell. By the forces that set off that motion, the phonons' mean energy is 95 meV, and so the Huang–Rhys factor is 10. That makes the band 0.72 eV wide at half its height in the cold, and 0.74 eV at 300 K. The two states' parabolas cross 0.84 eV up, which is the classical barrier to capture without light. Any error in HSE06's gap passes into these energies.", "At a charge of 0 at least one starting structure didn't settle, or rearranged the whole cell, and is left out. Where V has a partly filled d or f shell, its levels are less sure, since r²SCAN misplaces such a shell. At a charge of −2 a state with two unpaired electrons lay lowest in PBEsol, but had some of its charge in a band. So the one that was kept, with no unpaired electrons, may be an excited state, and that charge more stable than it seems."]}, "run_times": {"this_property": ["Our DFT code, r²SCAN single point (27 atoms, 24 k-points): 17 s on 4 vCPUs (AMD EPYC).", "Our DFT code, HSE06 single point with band energies (27 atoms, 16 k-points, bands at 1 k-point): 2.6 min on 16 vCPUs (AMD EPYC).", "Our DFT code, r²SCAN single point with band energies (27 atoms, 54 k-points, bands at 4 k-points): 11 s on 16 vCPUs (AMD EPYC).", "Our DFT code, r²SCAN DFPT Γ-point phonons, permittivity and Born charges with their ground state (27 atoms, 24 k-points, further k-points of its own for the field's response): 68 s on 16 vCPUs (AMD EPYC).", "pydefect, finite-size charge corrections, 33 runs: 2 to 7 s each on 4 vCPUs (AMD EPYC), summing to 97 s.", "Its runs, timed or not, include those on the perfect crystal, and any on an element, but not those behind its hull of competing phases."]}}